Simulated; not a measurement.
{"film": "amorphous In–Ga oxide (In:Ga = 1:1)", "defect": "one added H", "method": "Plane-wave PAW DFT in VASP 6.6.1, with the potentials In_d, Ga_d_GW, Zn, O and H, at 450 eV, in a periodic amorphous cell of about 72 metal atoms, made self-consistent at the one k-point (¼, ¼, ¼). Each run begins with a rough one in PBEsol, which in a charged cell gives a BRMIX warning, as it starts from neutral atoms. Every run is a single point at a structure that r²SCAN relaxed in our DFT code, in a cell that a learned potential had quenched. A defect's structure is a minimum from a search about one site. It needn't be the lowest there, nor its charge the stable one. The cell has one defect for about 100 O, and a uniform background cancels any charge. Its O are matched to the perfect film's by the least movement, which also names any vacant site, and a distance from the defect is from the nearest of that site and its H. r²SCAN and LAK are meta-GGAs, and HSE06 is a screened hybrid. A shift is a core electron's binding energy, as XPS sees it, less its element's mean in the perfect cell. An initial-state shift has no hole, and is that of the depth of r²SCAN's 1s level, for the metals too. A shift with the hole comes from the cost in total energy of taking an electron from one atom's O 1s, In 3d, Ga 2p or Zn 2p shell and out of the cell, while the valence electrons relax, without spin, and the atoms and the other core electrons are held. That cost less the 1s level's depth is set against its mean over eight O, or two atoms of that metal, drawn at random from the perfect cell, and the difference is added to the initial-state shift. A defect's cell is aligned with the perfect one on the levels of the half of the atoms that lie furthest from the defect. The atoms described are any hydroxyl's O, the nearest metal to any H on metal and, where electrons are trapped, the nearby metal or pair of metals whose spheres gain most s electrons in r²SCAN. Beside an H, those must also match the metals that hold the electrons in our DFT code. If that leaves no O or no metal, the most changed one is added, which is that within 4 Å whose 1s level the defect moves most, up or down. In, Ga and Zn count as bonded to O within 2.65, 2.35 and 2.5 Å, and to H within 2.45, 2.2 and 2.25, and H to O within 1.3.", "film's_making": "The film is modelled by 8 cubic, periodic and stoichiometric cells of 180 atoms, with no surface and no hydrogen of their own. A learned potential cooled each from a melt, at 10 K/ps from 1,900 to 700 K, at no pressure. r²SCAN relaxed the cells to zero pressure, though a cube keeps a shear stress of about 1 GPa, and aged them: it put a vacancy (neutral, and +2) or a proton at each O, or a hydride beside each metal atom, relaxed, undid that and relaxed again, and kept any form that was over 0.04 eV lower with no O–O or metal–metal bond. A wider search can still find lower ones. A sputtered or ALD film isn't made so, and its structure may differ.", "known_errors": "An initial-state shift can have the wrong sign beside a defect: in our first 450 or so defects, r²SCAN's hole added 0.4 to 1.0 eV at a hydroxyl, and took 0.3 to 1.0 eV from a metal with trapped electrons, 0.2 ± 0.1 from a hydride's metal and 0.1 ± 0.2 from an O beside a vacancy. Beside a charged defect that was alone, with no free carriers, the shifts would be roughly 0.2 eV higher for each positive charge and lower for each negative one, which can be 100% of them, and that isn't added. The few drawn atoms leave the zero of the shifts with a hole unsure by about 0.04 eV, or 8% of a shift of 0.5 eV. In five defects' cells, a cutoff of 600 eV or four k-points moved r²SCAN's shifts by at most 0.01 eV, or 2% of their mean size. Between gases, such shifts were within about 5% of those of PySCF with all electrons, though each metal had only two or three gases. No larger cell was tried, and no second code has repeated a film.", "lab_check": "Against hydroxyls' measured O 1s shifts in eight crystalline hydroxides and oxyhydroxides, r²SCAN's were 14% (0.16 eV) off on average, mostly too small, which passes our bar of 25%. LAK's and HSE06's were 12% off. In amorphous InGaZnO₄, ZnGa₂O₄ and ZnAl₂O₄, seven separations of O 1s from a metal's line, less the same in that metal's own oxide, were 92% (0.23 eV) off in r²SCAN, which misses that bar, though the sources themselves scatter by 0.1 to 0.3 eV. The shifts of metal–metal bonds in GaSe and InSe had the right sign and were 33% too small, but are too few for a test. No shift at a vacancy or a hydride was checked.", "series": "XPS shifts: added H atoms in amorphous In–Ga oxide (In:Ga = 1:1)", "cell": {"name": "cell 1, site 163", "atoms_with_no_defect": "In36 Ga36 O108", "side_Å": 13.14, "film's_density_g/cm³": 6.02}, "charge": "+1", "hydrogen_is": "a hydroxyl", "atoms_within_4_Å_of_the_defect_or_described_below,_by_their_numbers_in_this_cell,_xyz_in_Å": "H 180: 0.00 0.00 0.00; O 75: -0.80 0.07 0.56; O 153: 1.77 -0.94 -0.31; O 163: 0.83 1.37 -1.44; In 30: 0.03 -0.60 2.63; In 7: -1.22 2.09 1.21; In 8: -2.52 0.05 -1.51; Ga 46: 2.20 -0.11 -1.96; O 87: -0.07 -2.50 1.58; O 76: -1.87 -1.95 -1.22; In 3: 2.89 0.46 0.82; In 2: -2.17 -2.08 1.01; O 96: 0.84 -0.97 -2.97; O 104: -0.14 1.50 2.90; Ga 42: 1.42 2.92 -0.55; O 144: -2.62 1.99 -0.57; In 6: 1.71 -2.84 0.48; O 121: 2.13 -0.49 2.54; O 170: 2.19 2.42 1.06; In 21: -0.18 -2.65 -2.20; Ga 53: -0.14 1.81 -2.95; O 136: -0.21 3.56 0.19; O 157: -3.63 -0.41 0.34; O 167: -1.56 0.71 -3.28; O 120: -2.10 -1.14 2.88; O 150: 3.50 1.14 -1.07", "atoms": [{"line": "O 1s of atom 75", "is": "a hydroxyl's O", "neighbours_(and_how_many_O_each_metal_has)": "In at 2.17 Å (5 O), In at 2.34 Å (6 O), In at 2.59 Å (7 O); H at 0.980 Å", "from_the_defect_Å": 0.98, "in_the_perfect_film": "In at 2.08 Å (5 O), In at 2.14 Å (6 O), In at 2.18 Å (6 O)", "moved_from_there_Å": 0.3, "initial-state_shift_in_r²SCAN_eV": 0.64, "of_which_the_change_from_the_perfect_film_eV": 1.32, "shift_with_the_hole_eV": {"r²SCAN": 1.15, "LAK": 1.3, "HSE06": 1.15}}, {"line": "In 3d of atom 7", "is": "the most changed metal within 4 Å", "neighbours": "O at 2.05, 2.10, 2.17, 2.17 and 2.26 Å; nearest metal Ga at 3.27 Å", "from_the_defect_Å": 2.71, "in_the_perfect_film": "O at 2.07, 2.08, 2.12, 2.21 and 2.30 Å; nearest metal In at 3.18 Å", "moved_from_there_Å": 0.14, "initial-state_shift_in_r²SCAN_eV": 0.41, "of_which_the_change_from_the_perfect_film_eV": 0.31, "shift_with_the_hole_eV": {"r²SCAN": 0.4, "LAK": 0.41, "HSE06": 0.42}}], "other_atoms_within_4_Å": {"columns": "the atom (and its neighbours), its distance from the defect in Å, its initial-state shift in r²SCAN, and the change in that from the perfect film, in eV", "rows": ["O 153 (In2Ga) 2.03 -0.24 0.20", "O 163 (Ga3) 2.16 0.02 0.09", "In 30 (6 O) 2.70 -0.25 -0.02", "In 8 (5 O) 2.94 0.09 0.01", "Ga 46 (5 O) 2.95 -0.20 0.08", "O 87 (In3Ga) 2.96 -0.07 -0.18", "O 76 (In4) 2.96 0.76 0.02", "In 3 (5 O) 3.04 -0.26 0.04", "In 2 (7 O, was 6 O) 3.18 0.28 0.14", "O 96 (In2Ga) 3.24 -0.10 0.01", "O 104 (In2Ga) 3.27 -0.17 0.18", "Ga 42 (4 O) 3.29 -0.06 0.00", "O 144 (In3Ga) 3.34 0.68 0.04", "In 6 (5 O) 3.35 -0.13 -0.04", "O 121 (In3) 3.35 -0.19 -0.05", "O 170 (In2Ga) 3.43 -0.12 -0.01", "In 21 (5 O) 3.45 0.24 0.01", "Ga 53 (4 O) 3.47 -0.01 0.00", "O 136 (InGa2) 3.57 -0.02 0.04", "O 157 (In4) 3.67 0.10 -0.01", "O 167 (InGa2) 3.70 0.41 0.00", "O 120 (In3, was In4) 3.74 -0.18 -0.25", "O 150 (In2Ga) 3.83 -0.53 0.08"]}, "initial-state_shifts_in_r²SCAN_of_the_cell's_107_O_other_than_a_hydroxyl's": {"mean_change_from_the_perfect_film_of_the_14_within_4_Å_eV": 0.01, "greatest_eV": {"here": 0.95, "at_the_same_sites_in_the_perfect_film": 0.97}, "number_over_+0.8_eV": {"here": 4, "at_the_same_sites_in_the_perfect_film": 2}}, "rough_addition_to_the_shifts_beside_the_defect_if_it_were_alone,_with_no_background_or_free_carriers,_as_a_point_charge_in_the_film's_calculated_static_permittivity_eV": 0.2, "mean_seconds_for_one_hole_on_16_vCPUs,_with_the_last_two_starting_from_r²SCAN's_orbitals": {"the start in PBEsol": 328, "r²SCAN": 548, "LAK": 682, "HSE06": 3561}, "run_times": ["r²SCAN ground state, with core levels and field gradients, in VASP, 2 runs (180 to 181 atoms): 832 to 918 s each on 16 vCPUs (AMD EPYC).", "single points with a core hole in r²SCAN, then LAK, then HSE06, in VASP, 2 runs (181 atoms): 4,942 to 5,300 s each on 16 vCPUs (AMD EPYC).", "LAK ground state, with core levels and field gradients, in VASP (181 atoms): 728 s on 16 vCPUs (Intel Xeon).", "HSE06 ground state, with core levels and field gradients, in VASP (181 atoms): 3,139 s on 16 vCPUs (AMD EPYC)."]}